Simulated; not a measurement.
{"formula": "Sc2MgIn9", "space_group": "P4/mmm", "property": "electric field gradients and quadrupole couplings", "method": {"name": "r²SCAN", "program": "dft", "known_error": "In our tests on 74 crystals, 83 quadrupole couplings of various elements lay typically 10% from the measured ones, and within 25% four times in five, though small ones can be far off."}, "notes": ["The gradients are for atoms at rest. Vzz is the tensor's principal value of largest size. A coupling is the size of eQVzz/h, for the isotope's tabulated quadrupole moment Q (Stone, IAEA, INDC(NDS)-0833, 2021). A site's number counts its element's sites in the structure's order.", "Spin–orbit coupling is left out, which can move the gradients at and beside In. In our tests it moved some heavy elements' by next to nothing, and Bi's in Bi₂Se₃ by over half."], "caution": "Some of these results are doubtful; see the notes after them.", "values": {"sites": {"Sc": {"Vzz_1e21_V_per_m2": -0.14, "asymmetry": 0.0, "isotope": "45Sc", "quadrupole_coupling_size_MHz": 0.754, "highest_NQR_line_MHz": 0.162}, "Mg": {"Vzz_1e21_V_per_m2": 0.28, "asymmetry": 0.0, "isotope": "25Mg", "quadrupole_coupling_size_MHz": 1.33, "highest_NQR_line_MHz": 0.399}, "In1": {"Vzz_1e21_V_per_m2": 1.9, "asymmetry": 0.0, "Vzz_axis": "along c", "isotope": "115In", "quadrupole_coupling_size_MHz": 35.5, "highest_NQR_line_MHz": 5.92}, "In2": {"Vzz_1e21_V_per_m2": 10.6, "asymmetry": 0.05, "Vzz_axis": "at right angles to c", "isotope": "115In", "quadrupole_coupling_size_MHz": 198, "highest_NQR_line_MHz": 33.0}, "In3": {"Vzz_1e21_V_per_m2": 10.5, "asymmetry": 0.0, "Vzz_axis": "along c", "isotope": "115In", "quadrupole_coupling_size_MHz": 196, "highest_NQR_line_MHz": 32.6}, "In4": {"Vzz_1e21_V_per_m2": 6.8, "asymmetry": 0.02, "Vzz_axis": "at right angles to c", "isotope": "115In", "quadrupole_coupling_size_MHz": 127, "highest_NQR_line_MHz": 21.2}}}, "structure": {"cell": {"a": 4.512, "c": 13.622}, "sites": [["Sc", "2g", 0, 0, 0.3379], ["Mg", "1a", 0, 0, 0], ["In", "1c", 0.5, 0.5, 0], ["In", "2e", 0, 0.5, 0.5], ["In", "2h", 0.5, 0.5, 0.3347], ["In", "4i", 0, 0.5, 0.1675]], "relaxed_in": "r²SCAN", "starting_structure": "a calculated one from the Alexandria database"}, "ground_state": {"method": "r²SCAN", "program": "dft", "energy_above_hull_meV_per_atom": 30, "magnetic_order": "none"}, "notes_on_the_results": {"notes": ["At In1, a coarser mesh of k-points changes the gradient by 9%.", "At In3, a coarser mesh of k-points changes the gradient by 6%.", "By Löwdin's projections, In2's p orbital along the axis of Vzz holds 0.59 electrons, and the two across it 0.78 each on average; In3's p orbital along the axis of Vzz holds 0.58 electrons, and the two across it 0.77 each on average; In4's p orbital along the axis of Vzz holds 0.60 electrons, and the two across it 0.77 each on average. These counts move charge from anions to cations, so they compare only between sites with like neighbours, and to about 0.03 electron. In our tests an imbalance of under 0.2 electron followed the gradient poorly.", "At Sc and Mg, a coarser mesh of k-points may change the gradient by up to a quarter, or by 0.04 × 10²¹ V/m² where it is small."]}, "run_times": {"this_property": ["r²SCAN single point with electric field gradients (12 atoms, 726 k-points): 12 s on 16 vCPUs (AMD EPYC).", "r²SCAN single point with electric field gradients (12 atoms, 324 k-points): 25 s on 4 vCPUs (AMD EPYC).", "r²SCAN single point (12 atoms, 324 k-points): 36 s on 4 vCPUs (AMD EPYC).", "Together these used 7.3 vCPU-minutes."]}}